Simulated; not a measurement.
{"step": "Ga–H → bare Ga + H on a nearby anion", "site": "a dangling bond on Ga, backed by three N", "place": "0.7 Å into the GaN from interface 1, the Ga face, (0001), of GaN under HfO₂", "stack": "HfO₂ on GaN(0001)", "series": ["the step X–H → bare X + H on a nearby anion (X is the site's own atom), at the dangling bonds in a stack of HfO₂ on GaN(0001)"], "model": "The clean cell has 263 atoms and is 11.5 × 11.5 Å in the plane. It repeats 13 Å of GaN and 10 Å of amorphous HfO₂, with no vacuum. The cell is a periodic stack of 13 Å of GaN(0001), at its own r²SCAN lattice in the plane, and 10 Å of amorphous HfO₂, of about 9.7 g/cm³. The channel's two faces have 14 Ga–O, 12 N–Hf, 3 N–H and 1 Ga–H bonds. The film has just enough oxygen to close every shell. The learned potentials NEP89 and PET-MAD melted the film and cooled it over about 110 ps, with restraints that kept the faces' chosen bonds, the layers and a small dipole, and kept it from crystallising. It was chosen from several such quenches for a clean gap and a weak field in the channel, in r²SCAN. r²SCAN made and undid 12 defects in it, to let it settle, and relaxed its atoms and its period. A real interface has many local structures, and this is only one model.", "method": "Plane-wave PAW DFT in our DFT code, with waves that fade out about a cutoff of 510 eV and end at 561, the one k-point (¼, ¼, ¼) and 0.01 eV of Gaussian smearing. A model of springs sketched routes for this step, with its possible partners and the sides from which they meet. A learned potential followed those, and proposed 4 routes. The meta-GGA r²SCAN took a single point at each one's top, and relaxed the ends of each, with all atoms free in a fixed lattice. It ran a climbing-image nudged elastic band of five inner images on 1 of them. The screened hybrid HSE06 then relaxed that route's ends and band again. The values in the double range-separated hybrid HISS are single points on HSE06's structures. The values in the GGA RPBE are single points on r²SCAN's structures. The periodic images of each stage's fitted dipole are removed by this study's own model of layered dielectrics. Every functional's start, top and end were solved with a search for lower electronic states. This is one step at one site of one model, and another mechanism can be lower. The energies have no vibrations, tunnelling or temperature.", "known_errors": "Against 10 measured activation energies of H₂'s reaction with dangling bonds and of the H's loss, with zero-point terms, HSE06 was 0.35 eV off on average (16% of their size). That missed our marks, but beat predicting no change between like cases. The others' mean misses were: HISS 0.36 eV (17%), r²SCAN 0.39 eV (18%). At the Si and Ge of a channel, its barriers counted from H₂ in the gas were on average 0.33 eV too low (21%), and its energies to free an H atom 0.48 eV too high (18%). Some of the measured barriers count from H₂ dissolved in the oxide, which could move that first error by 0.1 eV (6%) either way. Those are all in Si, SiGe, SiC or SiO₂, and no other material's, passivant's or step's energy was checked. In 162 cases drawn at random, a wider search from another seed found a top over 0.1 eV lower in r²SCAN for 11, by up to 1.05 eV (65% of its barrier). In 124 cases, VASP's r²SCAN barrier on the same structures differed by 0.01 eV on average (0.9%).", "notes": ["In r²SCAN another route's end, with the products placed otherwise, lies 0.35 eV under this one's, so the barrier from there is that much higher."], "conventions": "The reaction energy is the end's less the start's. Each is this route's own local minimum, with the reactants or the products side by side, and their lowest form can lie well under it. Atoms keep their numbers in the clean stack, but for added ones and the site's own H, which follow those, and z runs across the layers. Each near atom is given in one periodic image, so a bond may cross the cell's edge. An IAO charge is an atom's charge in our DFT code's intrinsic atomic orbitals.", "bonds_in_HSE06": {"broken": ["Ga150–H264"], "formed": ["O259–H264"]}, "barrier_eV": {"HSE06": 2.19, "HISS": 2.53, "r²SCAN": 2.1, "RPBE": 1.73}, "reverse_barrier_eV": {"HSE06": 0.16, "HISS": 0.24, "r²SCAN": 0.08, "RPBE": 0.02}, "reaction_energy_eV": {"HSE06": 2.04, "HISS": 2.3, "r²SCAN": 2.02, "RPBE": 1.71}, "agreement_of_the_functionals": {"spread_of_the_barrier": "0.80 eV, or 37% of HSE06's barrier", "all_give_the_reaction_energy_one_sign": true}, "paths": {"HSE06": {"distance_along_it_angstrom": [0.0, 0.41, 0.9, 1.38, 1.85, 2.12, 2.42], "uncorrected_energy_eV": [0.0, 0.04, 0.3, 1.2, 2.21, 2.09, 2.06], "lengths_angstrom": {"Ga150–H264": [1.56, 1.56, 1.58, 1.72, 2.09, 2.34, 2.48], "O259–H264": [2.94, 2.78, 2.38, 1.82, 1.23, 1.03, 1.01]}}, "r²SCAN": {"distance_along_it_angstrom": [0.0, 0.38, 0.69, 1.07, 1.47, 1.82, 2.23], "uncorrected_energy_eV": [0.0, 0.03, 0.15, 0.56, 1.53, 2.11, 2.04], "lengths_angstrom": {"Ga150–H264": [1.55, 1.55, 1.56, 1.6, 1.81, 2.1, 2.42], "O259–H264": [2.91, 2.76, 2.52, 2.14, 1.64, 1.21, 1.03]}}}, "hydrogen's_vibrations_in_r²SCAN": {"moving_atoms_with_all_others_held": ["H264"], "harmonic_modes_per_cm": {"start": [598, 639, 1944], "top": ["1061i", 1060, 1081], "end": [915, 972, 2448]}, "zero_point_energy_to_add_eV": {"barrier": {"H": -0.064, "D": -0.046}, "reverse_barrier": {"H": -0.136, "D": -0.096}, "reaction_energy": {"H": 0.072, "D": 0.051}}}, "rates": {"about": "Estimates as (kT/h) exp(−barrier/kT), with any zero-point term above, and with no entropy or tunnelling. They are for atoms that already lie as at that end, so the supply of a reactant isn't in them. A barrier under 0.15 eV has none, nor has a path with no top between its ends, or an end that is held or that lies over a dip. The isotope ratio is from the harmonic partition functions of the modes above. An error of 0.1 eV is a factor of 18 at 125 °C, and of 6 at 400 °C.", "forward at 125 °C": {"log10_per_second": {"HSE06": -14.0, "HISS": -18.3, "r²SCAN": -12.9, "RPBE": -8.2}, "spread_in_decades": 10.1, "rate_over_that_with_D_for_every_moving_H": 2.0}, "forward at 400 °C": {"log10_per_second": {"HSE06": -2.8, "HISS": -5.3, "r²SCAN": -2.1, "RPBE": 0.7}, "spread_in_decades": 6.0, "rate_over_that_with_D_for_every_moving_H": 1.7}}, "electrons_in_HSE06": {"gap of GaN, eV": 3.21, "start": {"iao_charges": {"H264": -0.14, "Ga150": 0.67, "O259": -0.72}}, "top": {"iao_charges": {"H264": 0.22, "Ga150": 0.35, "O259": -0.74}, "localised orbitals over the valence edge of GaN": [{"eV": 1.66, "spin": "both", "filling": 1.0, "largest_shares": {"Ga150": 0.29, "H264": 0.24, "O259": 0.09, "N132": 0.08}}]}, "end": {"iao_charges": {"H264": 0.35, "Ga150": 0.23, "O259": -0.73}, "localised orbitals over the valence edge of GaN": [{"eV": 2.17, "spin": "both", "filling": 1.0, "largest_shares": {"Ga150": 0.4, "H264": 0.15, "N132": 0.08, "N135": 0.07}}]}}, "ends_in_HSE06": {"start": [{"atom": "H264", "bonds_angstrom": {"Ga150": 1.558}}, {"atom": "Ga150", "bonds_angstrom": {"H264": 1.558, "N134": 1.972, "N132": 1.977, "N135": 1.987}, "bond_angles_degrees": [105.9, 107.0, 107.6, 108.7, 112.3, 114.8]}, {"atom": "O259", "bonds_angstrom": {"Hf187": 1.973, "Hf245": 2.094, "Hf201": 2.109}, "bond_angles_degrees": [101.7, 114.5, 135.2]}], "end": [{"atom": "H264", "bonds_angstrom": {"O259": 1.009}}, {"atom": "Ga150", "bonds_angstrom": {"N132": 2.139, "N134": 2.146, "N135": 2.161}, "bond_angles_degrees": [95.0, 97.0, 97.6]}, {"atom": "O259", "bonds_angstrom": {"H264": 1.009, "Hf187": 2.077, "Hf201": 2.272, "Hf245": 2.35}, "bond_angles_degrees": [94.4, 99.2, 104.7, 106.0, 123.1, 123.9]}]}, "near_atoms_in_HSE06_angstrom": {"start": {"H264": [0.9, 0.27, -0.72], "O259": [-1.14, 0.03, 1.38], "Ga150": [0.93, 0.18, -2.27], "O162": [-2.3, 0.94, -0.48], "Hf201": [-1.07, 2.11, 1.0], "O161": [-1.54, -2.09, -0.62], "Hf187": [-0.11, -0.1, 3.05], "O175": [0.59, 1.76, 2.26], "Hf245": [-2.81, -0.94, 0.57], "O164": [1.32, -2.73, -0.54], "N132": [-0.84, -0.3, -3.02], "O159": [-0.09, 3.1, -0.52], "O232": [-0.52, -2.69, 1.95], "Ga147": [-2.18, 0.96, -2.34], "O180": [1.74, -1.03, 2.61], "Ga146": [-1.28, -2.08, -2.47], "N135": [1.43, 1.96, -3.01], "O210": [-1.72, 1.19, 3.54], "N134": [2.24, -1.1, -3.01], "Ga144": [0.05, 3.16, -2.45], "Ga149": [1.75, -2.85, -2.31], "O246": [-3.66, -0.6, 2.5], "Ga139": [4.0, -0.53, -2.49]}, "top, those over 0.1 Å from the start": {"H264": [0.0, 0.0, 0.0], "O259": [-0.68, -0.01, 1.02], "Ga150": [0.81, 0.15, -1.92], "O162": [-2.41, 0.94, -0.4], "Hf201": [-1.02, 2.17, 1.15], "Hf187": [-0.05, -0.18, 2.97], "O164": [1.27, -2.83, -0.52], "O210": [-1.66, 1.17, 3.23], "O246": [-3.59, -0.58, 2.43]}, "end, those over 0.1 Å from the start": {"H264": [-0.22, -0.17, 0.31], "O259": [-0.79, -0.07, 1.13], "Ga150": [0.86, 0.17, -1.9], "O162": [-2.38, 0.93, -0.39], "Hf201": [-1.03, 2.19, 1.13], "O164": [1.28, -2.83, -0.52], "O210": [-1.67, 1.16, 3.27]}}, "run_times": ["r²SCAN relaxation in our DFT code (263 atoms): 176 s on 16 vCPUs (AMD EPYC).", "r²SCAN single point with a search for lower states in our DFT code, 4 runs (263 atoms): 182 to 280 s each on 32 vCPUs (AMD EPYC).", "sketches of the reaction's routes from a model of springs: 6 s on 2 vCPUs (AMD EPYC).", "searches for saddles and their ends with a learned potential, and not DFT (263 atoms): 24 s on one shared H100.", "r²SCAN single point in our DFT code, 4 runs (263 atoms): 56 to 143 s each on 16 vCPUs (AMD EPYC, AMD EPYC 9755, Intel Xeon).", "r²SCAN relaxation of a reaction's end in our DFT code, 8 runs (263 atoms): 146 to 1,008 s each on 16 vCPUs (AMD EPYC, AMD EPYC 9755, Intel Xeon).", "r²SCAN elastic band in our DFT code (263 atoms): 603 s on 32 vCPUs (AMD EPYC).", "HSE06 relaxation in our DFT code (263 atoms): 33 s on one H200.", "HSE06 single point with a search for lower states in our DFT code (263 atoms): 1,140 s on 32 vCPUs (AMD EPYC).", "HSE06 relaxation of a reaction's end in our DFT code, 2 runs (263 atoms): 341 to 356 s each on 32 vCPUs (AMD EPYC).", "HSE06 elastic band in our DFT code (263 atoms): 120 s on one H100.", "HSE06 single point with a search for lower states in our DFT code, 3 runs (263 atoms): 59 to 61 s each on one H100.", "HISS single point with a search for lower states in our DFT code, 3 runs (263 atoms): 77 to 79 s each on one H100.", "HISS single point with a search for lower states in our DFT code (263 atoms): 1,463 s on 32 vCPUs (AMD EPYC).", "RPBE single point with a search for lower states in our DFT code, 3 runs (263 atoms): 144 to 355 s each on 32 vCPUs (AMD EPYC 9755, Intel Xeon).", "RPBE single point with a search for lower states in our DFT code (263 atoms): 13 s on one H100.", "r²SCAN displacements of hydrogen in our DFT code, 3 runs (263 atoms): 251 to 334 s each on 16 vCPUs (AMD EPYC)."]}